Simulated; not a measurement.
{"step": "Ir(CH2CHCH2)* → Ir* + CH2CHCH2*", "face": "Ir(100)", "about": "Part of a network of reactions for the thermal atomic layer deposition of Ir on itself. The slab was cut from the crystal at rev-vdW-DF2's lattice (a = 3.859 Å), and is 7.7 Å thick, with its lowest 60% of atoms held. In rev-vdW-DF2 its surface energy is 22% above that of the lowest face that was tried, (111). In rev-vdW-DF2's tests of this slab with Cl, CO and an adatom, a finer k-mesh than the energies' moved an energy of adsorption by up to 0.009 eV (0.5%), a wider cell (where the site was the same) by 0.02 eV (0.9%), and more held layers by 0.06 eV (3.3%), where the percentages are of those energies' mean size. This face is as it was cut. A real clean Ir(100) takes on a denser, nearly hexagonal top layer, which many adsorbates undo, and which wasn't calculated.", "method": "Plane-wave PAW DFT in our DFT code. rev-vdW-DF2 made the structures and vibrations, from starts that learned potentials proposed, and r²SCAN+rVV10, optB88-vdW and RPBE are single points on those structures. optB88-vdW is close kin to rev-vdW-DF2, so their agreement shows little, and RPBE has no dispersion, so it binds large fragments too weakly. A star marks what is adsorbed. Each fragment is alone in its cell on a clean face, where a film that grows is crowded and rough. Energies are electronic, with no zero-point energy unless they say so. The slab is Ir80, with its lowest 48 atoms held, in a cell of 1.19 nm² by 25 Å, with a dipole correction. Its k-mesh is 2×2 shifted for structures and 3×3 shifted for energies, which are extrapolated from a Gaussian smearing of 0.2 eV. Each energy had a search for lower electronic states. rev-vdW-DF2's also tested for a magnet, and the other methods have spin only where it found one. Wavenumbers are with the slab held still, so by the reduced mass the stretch of a bond to one of its atoms is too low, by up to about half where that atom is much the lighter. Reactants and products are each at their lowest found, and apart, from runs that aren't among those timed here. Atoms count as bonded within 1.22 times the sum of their covalent radii plus 0.1 Å, and hollows of different stacking aren't told apart.", "search": "The learned potential PET-MAD began 32 scans, and refined the lowest, which it also tried at 24 other places. Another learned potential climbed from 32 copies of the lowest tops. DFT tried 1 of the lowest paths, and a lower one may exist. Moves between sites and conformers are taken to be faster than the step. One calculator jumped between all these structures, which is the likely cause of any warning on its trajectory's energy.", "known_errors": ["Against 15 barriers of small molecules on Ru, Rh, Ir and NiAl, derived from measurements (three are those of functionals that match molecular beams, one of them RPBE), the mean absolute error was 0.41 eV (46% of the mean size) in rev-vdW-DF2, 0.50 (55%) in r²SCAN+rVV10, 0.35 (39%) in optB88-vdW and 0.16 (18%) in RPBE. On average rev-vdW-DF2 put the 7 from the gas 0.56 eV (77%) too low, the 5 splittings on the surface 0.29 eV (31%) too low and the 3 recombinations 0.28 eV (22%) too high. In rev-vdW-DF2, 29 differences between them of over 0.2 eV (0.87 on average) were 58% off, and 86% had the right sign. So rev-vdW-DF2 missed our pass mark (0.2 eV and 25%, with differences under 50% off and 85% right in sign). RPBE met it. Trends between faces are barely tested. No measured case had a halogen, a precursor or a large ligand, or was on Mo or a silicide.", "In all 26 whole reactions that were checked against tabulated enthalpies (of metal halides, carbonyls and RuO₄), all four methods put the way from the gaseous precursor to the film too far uphill, by a mean 1.6 to 1.9 eV a molecule (47% to 57% of the mean size). Their spread doesn't show this error, and how it's shared among the steps is unknown.", "A random 162 steps were searched again on PET-MAD alone, about three times as hard and from another seed. In rev-vdW-DF2 its top was over 0.1 eV lower (about 14% of a typical barrier) in 24, and that much higher in 11. Only 10 of the lower ones were converged saddles that lead to the products, and those were at most 0.5 eV lower.", "As a test of the program alone, VASP made r²SCAN+rVV10 single points on the same structures for 1099 steps of smaller fragments without spin. Its barriers differed from our DFT code's by a mean 0.004 eV (0.6% of their mean size), and by at most 0.03."], "outcome": "The top is a saddle that was converged on DFT's forces, with a negative curvature along its mode. DFT relaxations from its two sides gave the structures before and after it. Those could stop at 0.05 eV/Å, so either may be a shelf and no true minimum. The Ir–C distance is already 2.80 Å in the minimum before this saddle, which is past what counts as a bond. ", "top_above_the_reactants_eV": {"r²SCAN+rVV10": 0.46, "optB88-vdW": 0.51, "RPBE": 0.63}, "reaction_energy_eV": {"rev-vdW-DF2": -0.02, "r²SCAN+rVV10": 0.02, "optB88-vdW": -0.04, "RPBE": 0.04, "range": "0.08 eV, of values near zero (0.06 eV without RPBE)", "signs": "differ, but only by RPBE's"}, "rates": {"about": "By transition-state theory, at kT/h over the highest in free energy of the top and the two sides, with no tunnelling, diffusion or count of equivalent paths. Where two fragments meet, a constant is per site, and is to be multiplied by both coverages. The adsorbate's atoms vibrate harmonically on a rigid slab, with imaginary modes and those under 50 cm⁻¹ raised to that, which understates the entropy of what is loosely bound.", "°C": [200, 300, 400], "forward": {"rev-vdW-DF2_zero_point_change_to_the_top_eV": -0.04, "rev-vdW-DF2_prefactor_over_the_top_at_300_°C_per_s": "5.4e+12", "log10_rate_constant_per_s": {"rev-vdW-DF2": [7.9, 8.8, 9.4], "r²SCAN+rVV10": [8.2, 9.0, 9.5], "optB88-vdW": [7.7, 8.6, 9.2], "RPBE": [6.4, 7.5, 8.3], "range": [1.8, 1.5, 1.2], "range_without_RPBE": [0.5, 0.4, 0.3]}}, "backward": {"rev-vdW-DF2_zero_point_change_to_the_top_eV": -0.04, "rev-vdW-DF2_prefactor_over_the_top_at_300_°C_per_s": "5.3e+12", "log10_rate_constant_per_s": {"rev-vdW-DF2": [7.8, 8.7, 9.3], "r²SCAN+rVV10": [8.4, 9.2, 9.7], "optB88-vdW": [7.4, 8.4, 9.0], "RPBE": [6.8, 7.9, 8.6], "range": [1.6, 1.3, 1.1], "range_without_RPBE": [1.0, 0.8, 0.7]}}}, "in_rev-vdW-DF2": {"apart": {"Ir(CH2CHCH2)*": "Ir to 4 Ir; C to 1 Ir (×2)", "Ir*": "Ir to 4 Ir", "CH2CHCH2*": "C to 1 Ir (×3)"}, "along_the_path": {"before": {"eV_against_the_top_on_the_structures_mesh": -0.07, "parting_Ir1–C7_Å": 2.8, "bonded": "Ir to 4 Ir; C to 1 Ir (×3)"}, "top": {"eV_against_the_top_on_the_structures_mesh": 0.0, "parting_Ir1–C7_Å": 3.24, "bonded": "Ir to 4 Ir; C to 1 Ir (×3)"}, "after": {"eV_against_the_top_on_the_structures_mesh": -0.05, "parting_Ir1–C7_Å": 3.42, "bonded": "Ir to 4 Ir; C to 1 Ir; C to 2 Ir (×2); H to 1 Ir"}}, "at_the_top": {"bonds_to_the_slab_Å": {"Ir1–Ir(s)": [2.48, 2.54, 2.55, 2.6], "C2–Ir(s)": [2.14], "C5–Ir(s)": [2.26], "C7–Ir(s)": [2.15]}, "own_bonds_Å": {"C2–H3": 1.09, "C2–H4": 1.09, "C2–C5": 1.43, "C5–H6": 1.12, "C5–C7": 1.48, "C7–H8": 1.11, "C7–H9": 1.12}, "bader_charge_e": -0.25, "bader_charges_e": {"Ir1": -0.11, "C2": -0.09, "H3": 0.06, "H4": 0.05, "C5": -0.12, "H6": 0.05, "C7": -0.13, "H8": 0.03, "H9": 0.02}, "work_function_eV": {"clean": 5.81, "with_it": 4.96}, "d_band_centre_of_the_bonded_atoms_when_clean_eV": -2.02, "largest_move_of_a_slab_atom_Å": 0.17, "wavenumbers_cm-1": "89i 82 90 101 151 186 339 361 438 481 626 757 844 890 937 968 1046 1100 1161 1301 1355 1423 2697 2765 2854 3012 3099", "structure_Å": "Ir1 0.00 0.00 1.69; C2 -4.34 -1.37 2.25; H3 -5.36 -1.52 2.63; H4 -3.83 -0.49 2.64; C5 -3.55 -2.53 1.96; H6 -4.02 -3.53 2.15; C7 -2.07 -2.48 1.97; H8 -1.66 -1.87 2.79; H9 -1.62 -3.50 2.10; Ir(s) -1.46 -1.50 0.15; Ir(s) -1.47 1.28 0.07; Ir(s) 1.29 -1.48 0.06; Ir(s) 1.33 1.32 0.06; Ir(s) -4.22 -1.41 0.12"}}, "run_times": ["a search for a fragment's poses with the learned potential PET-MAD (89 atoms): 839 s on 16 vCPUs (Intel Xeon).", "a search for a step's saddles with the learned potential PET-MAD (89 atoms): 1,450 s on 16 vCPUs (AMD EPYC).", "rev-vdW-DF2 search for a saddle and its ends in our DFT code, with the learned potential PET-MAD choosing the steps, 3 runs (89 atoms): 462 to 609 s each on 16 vCPUs (AMD EPYC).", "rev-vdW-DF2 relaxation of a slab in our DFT code (80 atoms): 58 s on 16 vCPUs (Intel Xeon).", "rev-vdW-DF2 single point on a slab in our DFT code, with a search for lower electronic states, 3 runs (80 to 89 atoms): 29 to 679 s each on 16 vCPUs (AMD EPYC).", "r²SCAN+rVV10 single point on a slab in our DFT code, with a search for lower electronic states, 2 runs (80 to 89 atoms): 193 to 245 s each on 16 vCPUs (AMD EPYC).", "optB88-vdW single point on a slab in our DFT code, with a search for lower electronic states, 2 runs (80 to 89 atoms): 49 to 170 s each on 16 vCPUs (AMD EPYC, Intel Xeon).", "RPBE single point on a slab in our DFT code, with a search for lower electronic states, 2 runs (80 to 89 atoms): 56 to 62 s each on 16 vCPUs (AMD EPYC).", "searches for saddles and their ends with a learned potential, and not DFT (89 atoms): 28 s on one shared H100.", "rev-vdW-DF2 force constants of an adsorbate by finite differences in our DFT code, 2 runs (89 atoms): 743 to 1,063 s each on 16 vCPUs (AMD EPYC, Intel Xeon)."]}